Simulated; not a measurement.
{"formula": "Cs2NpO2Cl4", "space_group": "I4/mmm", "property": "relaxed structure and formation energy", "method": {"name": "r²SCAN+rVV10", "program": "dft", "known_error": "On compounds of Pa to Cm in our tests, with or without rVV10, it missed over 50 measured formation enthalpies by 0.07 to 0.08 eV per atom and 147 volumes by 2.2% on average."}, "notes": ["A learned potential took the relaxation's first steps, and DFT finished it. No distortion of lower symmetry was looked for, except any that an order of spins or orbitals brings, so the crystal may be unstable against one.", "The values with spin–orbit coupling rest on a further run, with no atom moved and the spins started along c. All the others leave it out. With Pa to Cm we haven't tested the coupling's effect on the formation energy against measurement, and it can differ much between functionals and between programs.", "The hull is built from a list of measured and predicted phases of these elements, in the same method. Most of those were relaxed by a learned potential and then loosely by DFT, which in a few left the potential's cell as it was.", "In our tests the cohesive energies of Th to Cm missed by up to 1 eV per atom.", "The formation energy is relative to bcc Cs, α-Np, O₂ molecules and Cl₂ molecules.", "A partly filled 5f shell has several states in r²SCAN, and a calculation can end in one that is up to 0.1 eV per atom above the lowest, with another gap and another ranking of the magnetic orders.", "The moments on neptunium are the spins alone, without the orbital moment, which opposes the spin and is usually as large or larger. The real moments on neptunium, and their order, may be quite different, or they may vanish.", "Neptunium has no stable isotope, so this crystal is radioactive.", "With spin–orbit coupling a gap in r²SCAN+rVV10 is usually too narrow, so it needn't be nearer the real one than the gap without.", "r²SCAN+rVV10 can choose the wrong magnetic order, or give one to a crystal that really has none."], "caution": "Some of these results are doubtful; see the notes after them.", "structure": {"cell": {"a": 7.411, "c": 9.689}, "sites": [["Cs", "4d", 0, 0.5, 0.25], ["Np", "2a", 0, 0, 0], ["O", "4e", 0, 0, 0.182], ["Cl", "8h", 0.2523, 0.2523, 0]], "relaxed_in": "r²SCAN+rVV10", "before_relaxation": {"source": "a calculated one, made by putting other elements into a structure from the Materials Project or the Crystallography Open Database and relaxing it with the learned potential PET-OMat", "space_group": "I4/mmm", "cell": {"a": 7.75, "c": 10.047}, "sites": [["Cs", "4d", 0, 0.5, 0.25], ["Np", "2a", 0, 0, 0], ["O", "4e", 0, 0, 0.1787], ["Cl", "8h", 0.2423, 0.2423, 0]]}}, "values": {"formation_energy_eV_per_atom": -2.475, "energy_above_hull_meV_per_atom": 14, "cohesive_energy_eV_per_atom": 4.41, "band_gap_eV": 1.36, "gap_is_direct": true, "least_direct_gap_eV": 1.36, "density_g_per_cm3": 4.22, "volume_Å3_per_atom": 29.56, "magnetic_order": "ferromagnetic", "kind_of_order_is_decided_in_this_method": false, "net_moment_μB_per_formula_unit": 1.0, "formation_energy_with_spin_orbit_eV_per_atom": -2.486, "band_gap_with_spin_orbit_eV": 0.95, "dimensions_of_bonding": 3, "is_polar": false, "nearest_neighbours_Å": {"Np–O": 1.76, "Np–Cl": 2.64, "Cs–Cl": 3.57}, "neighbours": {"Cs": "8 Cl at 3.57 Å and 4 O at 3.76 Å [distorted CsCl₈O₄ cuboctahedron]", "Np": "2 O at 1.76 Å (180° apart) and 4 Cl at 2.64 Å [NpO₂Cl₄ octahedron, uneven bonds]", "O": "1 Np at 1.76 Å and 4 Cs at 3.76 Å", "Cl": "1 Np at 2.64 Å and 4 Cs at 3.57 Å"}, "lowest_mixture_of_other_formulas": [{"formula": "Cs7Np3O6Cl12", "space_group": "I-43d", "share_of_atoms": 0.889, "formation_energy_eV_per_atom": -2.538, "structure_is_from": "the Materials Project"}, {"formula": "NpO2Cl2", "space_group": "Pnma", "share_of_atoms": 0.079, "formation_energy_eV_per_atom": -2.423, "structure_is_by_analogy": true}, {"formula": "Cl2", "space_group": "Cmce", "share_of_atoms": 0.032, "formation_energy_eV_per_atom": -0.207, "structure_is_from": "the Materials Project"}], "energy_above_that_mixture_meV_per_atom": -20}, "measured": ["Measured on Cs2NpO2Cl4 (C2/m): formation enthalpy -2056.1 kJ/mol (298.15 K)."], "notes_on_the_results": {"notes": ["Another state ties with parallel spins, which are shown by convention.", "The crystal lies 14 meV per atom above another structure of this formula, one built by analogy with a form of Cs₂UO₂Cl₄, in space group C2/m. That structure has a formation energy of −2.489 eV per atom and 28.1 Å³ per atom, and is listed with 9 atoms in its primitive cell. On its own mesh of k-points, that structure's gap is 1.3 eV in r²SCAN+rVV10 (a full calculation may find another magnetic order, and a gap that differs by about 1 eV).", "The magnetic order is undecided, since the lowest states are too close to rank with confidence. The spins lie 7.1 Å or more apart and hardly couple, so they would be paramagnetic at all but the lowest temperatures.", "The gap depends on the order: in r²SCAN+rVV10 and on the same k-points, another state, with opposed spins and no net moment, has a gap that is 0.08 eV wider.", "The band gap is direct, at the zone-boundary point k = (0.5, 0, 0.5). Both edges of the gap belong to the majority spin. The valence bands are as high at the zone-boundary point k = (0.5, 0.5, 0.5), to within 0.01 eV. r²SCAN puts the filled 5f levels of neptunium too high and the empty ones too low, so the real gap may be much wider than r²SCAN's, as it was by 1.5 to 2 eV in our tests of three dioxides. Here k is in the reciprocal axes of the conventional cell."]}, "run_times": {"relaxation_and_ground_state": ["r²SCAN+rVV10 single point, 7 runs: from 16 s (9 atoms, 45 k-points, light settings) to 91 s (9 atoms, 144 k-points, spin-polarised) on 4 vCPUs (Intel Xeon), summing to 4.8 min.", "r²SCAN+rVV10 single point, 7 runs (spin-polarised): from 10 s (9 atoms, 3×3×3 k-mesh) to 32 s (18 atoms, 32 k-points, light settings) on 16 vCPUs, summing to 2.6 min.", "r²SCAN+rVV10 relaxation (9 atoms, 3×3×3 k-mesh, spin-polarised, 7 steps): 2.5 min on 4 vCPUs (Intel Xeon).", "r²SCAN+rVV10 single point with band energies, 2 runs (9 atoms, 144 k-points, spin-polarised): 9 s (bands at 38 k-points) and 24 s (bands at 34 k-points) on 16 vCPUs.", "r²SCAN+rVV10 single point with band energies (9 atoms, 3×3×3 k-mesh, bands at 12 k-points, spin-polarised): 59 s on 4 vCPUs (Intel Xeon).", "r²SCAN+rVV10+SOC single point with band energies, 2 runs (9 atoms, 3×3×3 k-mesh): 21 s (bands at 12 k-points) and 2.6 min (with a search for the band edges over many further k-points) on 16 vCPUs.", "Together these used 2.2 vCPU-hours."]}}